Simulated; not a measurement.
{"formula": "Sc6WO12", "space_group": "R-3", "property": "barrier to an ion's migration", "of": {"ion": "Sc", "charge": 3, "mechanism": "vacancy", "path": "the easiest"}, "method": {"name": "HSE06 in a supercell, on paths from nudged elastic bands in the learned potential PET-MAD", "program": "The DFT code, with UPET 0.3.1 and ASE 3.30 for the paths", "known_error": "In our tests on 21 barriers of charged defects in insulators, nearly all of them vacancies, HSE06 missed the measured one by 0.16 eV on average and was too low in 17, where r²SCAN missed by 0.13 eV; none of those had a charge of over 2, for which supercells err more."}, "notes": ["The barrier is the least energy, above the lowest form of one isolated vacancy, at which the hops that were found join into an endless path. The energy to make the vacancy, its binding to other defects, and zero-point motion are left out.", "The potential's own values and the size corrections come from structures that the learned potential PET-MAD relaxed and DFT didn't. The potential was trained on r²SCAN, and has no notion of charge.", "Each energy has its own size correction, for the strain between the defect and its periodic copies, which the potential finds in a cell of 171 atoms. By a sum over point charges, the charge's interaction with its copies makes the barrier too high by about 1.6 eV divided by the static permittivity, which wasn't calculated.", "HSE06 samples the supercell's whole zone with one special k-point.", "Fixed settings of the search for hops, unless a run says otherwise: BFGS relaxes the defect's forms to 0.015 eV/Å or for 150 steps, whichever comes first. A band starts with 5 to 9 images between its ends, and has springs of 1 eV/Å² and the improved tangent. FIRE moves it to 0.3 eV/Å or for 25 steps, and then, with its top image climbing and looser limits for the others, to 0.04 eV/Å or for 80 steps. A band that passes a resting place is split there. A top image that hasn't settled is then moved on its own, by BFGS. A hop is given up if its ends relax to other places, if over 0.12 eV/Å is left on its top image, or if an atom jumps over 2.2 Å between images. In a larger cell BFGS relaxes each form and saddle to 0.01 eV/Å or for 110 steps, with a saddle kept from moving along its band. Any band still running 120 minutes into the search is stopped, and so is any relaxation at 180 minutes.", "Fixed settings of DFT's correction of a hop: it takes up to 10 quasi-Newton steps, which start from the potential's force constants and move no atom over 0.2 Å. They end once the next is predicted to change the energy by under 0.02 eV, or 0.06 after the last that is allowed, and that change is added. A saddle whose first forces reach 0.15 eV/Å (rms) is also tested by a step off it, if any step is left. HSE06 takes its own such steps after the semilocal functional's, from that one's geometry and force constants wherever it has settled the cell.", "The values leave out spin–orbit coupling.", "The remaining notes are on the crystal's structure and ground state.", "In a wide-gap oxide of Ti, V, Nb, Ta, Mo or W, the gap in r²SCAN is typically 0 to 15% below the measured edge of absorption, by our tests."], "caution": "Some of these results are doubtful; see the notes after them.", "structure": {"cell": {"a": 9.242, "c": 8.728}, "sites": [["Sc", "18f", 0.0331, 0.2498, 0.639], ["W", "3a", 0, 0, 0], ["O", "18f", 0.0243, 0.1848, 0.8796], ["O", "18f", 0.0242, 0.2169, 0.3945]], "relaxed_in": "r²SCAN", "starting_structure": "a calculated one from the Materials Cloud three-dimensional crystals database, as copied in the data set Massive Atomic Diversity"}, "values": {"barrier_eV": 2.21, "hops_calculated_in_DFT": [{"between": "two Sc sites", "length_Å": 3.35, "saddle_above_the_lowest_form_eV": 2.21}], "neighbours_of_the_moving_ion": {"at_the_limiting_saddle": "4 O at 1.93 to 2.26 Å", "nearest_other_atom_there": "O at 2.38 Å", "nearest_O_there_had_they_not_moved": "1.75 to 2.63 Å", "nearest_O_when_it_is_on_its_lattice_site": "6 at 2.04 to 2.21 Å"}, "size_correction_in_the_barrier_eV": 0.08, "by_the_learned_potential_alone": {"barrier_eV": 2.21, "energies_along_the_limiting_hop_without_size_correction_eV": [0.02, 0.33, 1.44, 1.82, 1.92, 2.13, 1.58, 0.45, 0.02], "limiting_hop_bows_by_Å": 0.8}}, "ground_state": {"method": "r²SCAN", "program": "dft", "energy_above_hull_meV_per_atom": 0, "magnetic_order": "none"}, "notes_on_the_results": {"notes": ["The supercell has 57 atoms and repeats every 8.7 Å, with the crystal's lattice held. The vacancy is made by removing Sc³⁺, against a uniform background charge, so no polaron goes with it. A real vacancy may take a lower charge than that. The lattice is r²SCAN's, and HSE06's own could give another barrier. The potential has no notion of charge, so its own energies may be those of another charge.", "The path that was followed crosses the crystal along c. With other hops, which only the potential followed here and puts no higher than the limiting one, a path crosses the crystal in all three directions.", "For comparison, r²SCAN by the DFT code puts the limiting saddle 2.28 eV above the same form of the vacancy, with the same correction for the cell's size, where HSE06 has 2.21.", "On the vacancy as r²SCAN had relaxed it, HSE06 found forces of 0.21 eV/Å (rms), and took 1 step, which moved atoms by up to 0.04 Å. On the saddle as r²SCAN had relaxed it, HSE06 found forces of 0.23 eV/Å (rms), and took 1 step, which moved atoms by up to 0.05 Å.", "HSE06's barrier was sought only for the easiest path. In the semilocal functional, the easiest path takes 2.28 eV, and joining hops into one network in all three directions takes 2.28 eV, by a calculation that rests partly on structures which only the potential relaxed.", "In the supercell the potential has 2.13 eV for the saddle that limits its own easiest path, and on the same structures, with no atom moved, a second potential, PET-OMat, has 2.29 eV.", "The search follows a limited number of forms and hops, and can miss a lower path. Of 6 candidate hops, 4 were followed to a saddle."]}, "run_times": {"this_property": ["HSE06 single point, 6 runs: from 10 s (19 atoms, 3×3×3 k-mesh) to 33 s (56 atoms, 1 k-point, charged cell) on 16 vCPUs (AMD EPYC), summing to 2.3 min.", "r²SCAN single point, 9 runs: from 6 s (19 atoms, 3×3×3 k-mesh) to 14 s (56 atoms, 1 k-point, charged cell) on 4 vCPUs (AMD EPYC), summing to 1.7 min.", "The learned potential PET-MAD, relaxations and nudged elastic bands for a vacancy's hops (56 atoms, at least 4 paths, minima and saddles relaxed again with 170 atoms): 6.7 min on 16 vCPUs (Intel Xeon).", "The learned potential PET-MAD, finite-difference Hessian to precondition DFT's steps, 2 runs (56 atoms): 38 to 43 s each on 4 vCPUs (AMD EPYC).", "Together these used 2.6 vCPU-hours."]}}